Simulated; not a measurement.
{"formula": "Ge8Te7Se", "space_group": "R3m", "property": "shifts of the vibrations at Γ with pressure", "method": {"name": "harmonic modes at Γ, from force constants by displacements in r²SCAN+rVV10, in cells with 2% less and more volume, with the shape and atoms relaxed", "program": "The DFT code, with our own scripts for the modes and their slopes", "known_error": "In our tests on 14 insulators without moments, half of 62 measured slopes, all under 10 cm⁻¹ per GPa, were met within 0.4, and nine in ten within 1.1."}, "notes": ["A Grüneisen parameter is −d ln ν/d ln V, and a slope is that times the frequency over the bulk modulus, both at zero pressure and 0 K.", "In our tests, two codes' Grüneisen parameters differed by up to 0.15 for lines above 170 cm⁻¹, and mostly by up to 0.4 for those from 90 to 150, and none under 90 was compared. For a line near 90 cm⁻¹ that pressure softens fast, they were −5.9 and −4.4.", "Polar modes are taken at their transverse frequencies.", "The values leave out spin–orbit coupling."], "caution": "The crystal's structure or ground state is in some doubt; see the notes after the results.", "structure": {"cell": {"a": 8.284, "c": 21.624}, "sites": [["Ge", "3a", 0, 0, 0], ["Ge", "3a", 0, 0, 0.4993], ["Ge", "9b", 0.1585, 0.8415, 0.8318], ["Ge", "9b", 0.1654, 0.8346, 0.334], ["Te", "3a", 0, 0, 0.2663], ["Te", "9b", 0.1665, 0.8335, 0.0991], ["Te", "9b", 0.1666, 0.8334, 0.5991], ["Se", "3a", 0, 0, 0.7716]], "relaxed_in": "r²SCAN+rVV10", "starting_structure": "an ordered model of a disordered alloy, made by putting other elements into a structure from the Materials Project or the Crystallography Open Database and relaxing it with the learned potential PET-OMat"}, "values": {"highest_mode_slope_cm-1_per_GPa": 1.0, "highest_mode_gruneisen_parameter": 0.17, "least_gruneisen_parameter_of_modes_from_50_cm-1": -1.1, "modes": [{"frequency_cm-1": 56, "symmetry": "A2", "allowed_in": "neither Raman nor infrared", "gruneisen_parameter": -0.1, "slope_cm-1_per_GPa": -0.2, "kinetic_energy_and_motion": "Te 51%, Ge 49%"}, {"frequency_cm-1": 57, "symmetry": "E", "allowed_in": "Raman and infrared", "gruneisen_parameter": 0.1, "slope_cm-1_per_GPa": 0.1, "kinetic_energy_and_motion": "Ge 50%, Te 48%"}, {"frequency_cm-1": 59, "symmetry": "E", "allowed_in": "Raman and infrared", "gruneisen_parameter": 1.3, "slope_cm-1_per_GPa": 2.3, "kinetic_energy_and_motion": "Te 64%, Ge 36%"}, {"frequency_cm-1": 61, "symmetry": "A1", "allowed_in": "Raman and infrared", "gruneisen_parameter": 0.9, "slope_cm-1_per_GPa": 1.6, "kinetic_energy_and_motion": "Te 54%, Ge 36%"}, {"frequency_cm-1": 63, "symmetry": "E", "allowed_in": "Raman and infrared", "gruneisen_parameter": 3.0, "slope_cm-1_per_GPa": 5.6, "kinetic_energy_and_motion": "Ge 47%, Te 43%"}, {"frequency_cm-1": 78, "symmetry": "E", "allowed_in": "Raman and infrared", "gruneisen_parameter": 2.1, "slope_cm-1_per_GPa": 5.0, "kinetic_energy_and_motion": "Te 52%, Ge 47%"}, {"frequency_cm-1": 80, "symmetry": "A1", "allowed_in": "Raman and infrared", "gruneisen_parameter": 1.1, "slope_cm-1_per_GPa": 2.5, "kinetic_energy_and_motion": "Te 55%, Ge 39%"}, {"frequency_cm-1": 83, "symmetry": "A2", "allowed_in": "neither Raman nor infrared", "gruneisen_parameter": 2.4, "slope_cm-1_per_GPa": 5.8, "kinetic_energy_and_motion": "Te 53%, Ge 47%"}, {"frequency_cm-1": 83, "symmetry": "E", "allowed_in": "Raman and infrared", "gruneisen_parameter": 0.1, "slope_cm-1_per_GPa": 0.3, "kinetic_energy_and_motion": "Te 46%, Ge 43%"}, {"frequency_cm-1": 84, "symmetry": "A1", "allowed_in": "Raman and infrared", "gruneisen_parameter": 2.1, "slope_cm-1_per_GPa": 5.3, "kinetic_energy_and_motion": "Ge 35%, Te 33%, Se 31%"}, {"frequency_cm-1": 91, "symmetry": "A1", "allowed_in": "Raman and infrared", "gruneisen_parameter": 3.0, "slope_cm-1_per_GPa": 8.2, "kinetic_energy_and_motion": "Te 68%, Ge 26%"}, {"frequency_cm-1": 93, "symmetry": "E", "allowed_in": "Raman and infrared", "gruneisen_parameter": 2.6, "slope_cm-1_per_GPa": 7.1, "kinetic_energy_and_motion": "Te 71%, Ge 29%"}, {"frequency_cm-1": 95, "symmetry": "A2", "allowed_in": "neither Raman nor infrared", "gruneisen_parameter": 1.0, "slope_cm-1_per_GPa": 2.9, "kinetic_energy_and_motion": "Ge 51%, Te 49%; stretches Ge–Te"}, {"frequency_cm-1": 96, "symmetry": "E", "allowed_in": "Raman and infrared", "gruneisen_parameter": -0.1, "slope_cm-1_per_GPa": -0.3, "kinetic_energy_and_motion": "Te 50%, Ge 50%; stretches Ge–Te"}, {"frequency_cm-1": 100, "symmetry": "E", "allowed_in": "Raman and infrared", "gruneisen_parameter": 0.0, "slope_cm-1_per_GPa": -0.1, "kinetic_energy_and_motion": "Ge 62%, Te 36%; stretches Ge–Te"}, {"frequency_cm-1": 101, "symmetry": "A1", "allowed_in": "Raman and infrared", "gruneisen_parameter": 1.6, "slope_cm-1_per_GPa": 4.7, "kinetic_energy_and_motion": "Ge 51%, Te 45%"}, {"frequency_cm-1": 108, "symmetry": "E", "allowed_in": "Raman and infrared", "gruneisen_parameter": 0.3, "slope_cm-1_per_GPa": 0.9, "kinetic_energy_and_motion": "Ge 47%, Te 37%, Se 16%; stretches Ge–Te"}, {"frequency_cm-1": 120, "symmetry": "A1", "allowed_in": "Raman and infrared", "gruneisen_parameter": 0.1, "slope_cm-1_per_GPa": 0.2, "kinetic_energy_and_motion": "Ge 64%, Te 35%; stretches Ge–Te"}, {"frequency_cm-1": 121, "symmetry": "E", "allowed_in": "Raman and infrared", "gruneisen_parameter": -0.2, "slope_cm-1_per_GPa": -0.6, "kinetic_energy_and_motion": "Ge 67%, Te 26%; stretches Ge–Te"}, {"frequency_cm-1": 136, "symmetry": "A2", "allowed_in": "neither Raman nor infrared", "gruneisen_parameter": 0.6, "slope_cm-1_per_GPa": 2.3, "kinetic_energy_and_motion": "Ge 52%, Te 48%"}, {"frequency_cm-1": 140, "symmetry": "E", "allowed_in": "Raman and infrared", "gruneisen_parameter": 0.4, "slope_cm-1_per_GPa": 1.7, "kinetic_energy_and_motion": "Te 56%, Ge 43%"}, {"frequency_cm-1": 142, "symmetry": "A1", "allowed_in": "Raman and infrared", "gruneisen_parameter": -0.8, "slope_cm-1_per_GPa": -3.2, "kinetic_energy_and_motion": "Ge 55%, Te 44%; stretches Ge–Te"}, {"frequency_cm-1": 144, "symmetry": "A1", "allowed_in": "Raman and infrared", "gruneisen_parameter": 0.0, "slope_cm-1_per_GPa": -0.2, "kinetic_energy_and_motion": "Te 53%, Ge 47%; stretches Ge–Te"}, {"frequency_cm-1": 144, "symmetry": "E", "allowed_in": "Raman and infrared", "gruneisen_parameter": -0.7, "slope_cm-1_per_GPa": -3.0, "kinetic_energy_and_motion": "Ge 56%, Te 27%, Se 17%; stretches Ge–Te"}, {"frequency_cm-1": 145, "symmetry": "E", "allowed_in": "Raman and infrared", "gruneisen_parameter": 0.3, "slope_cm-1_per_GPa": 1.1, "kinetic_energy_and_motion": "Ge 55%, Te 44%"}, {"frequency_cm-1": 157, "symmetry": "E", "allowed_in": "Raman and infrared", "gruneisen_parameter": 0.2, "slope_cm-1_per_GPa": 0.8, "kinetic_energy_and_motion": "Ge 47%, Te 27%, Se 26%"}, {"frequency_cm-1": 161, "symmetry": "A1", "allowed_in": "Raman and infrared", "gruneisen_parameter": -1.1, "slope_cm-1_per_GPa": -5.0, "kinetic_energy_and_motion": "Ge 61%, Te 25%; stretches Ge–Te"}, {"frequency_cm-1": 182, "symmetry": "E", "allowed_in": "Raman and infrared", "gruneisen_parameter": 0.37, "slope_cm-1_per_GPa": 2.0, "kinetic_energy_and_motion": "Ge 84%, Te 15%"}, {"frequency_cm-1": 184, "symmetry": "A1", "allowed_in": "Raman and infrared", "gruneisen_parameter": 0.27, "slope_cm-1_per_GPa": 1.5, "kinetic_energy_and_motion": "Ge 80%, Te 16%"}, {"frequency_cm-1": 192, "symmetry": "A1", "allowed_in": "Raman and infrared", "gruneisen_parameter": 0.17, "slope_cm-1_per_GPa": 1.0, "kinetic_energy_and_motion": "Ge 69%, Se 17%"}], "bulk_modulus_GPa": 34, "percent_change_of_axes_for_1_percent_of_volume": {"a": 0.15, "c": 0.69}}, "ground_state": {"method": "r²SCAN+rVV10", "program": "dft", "energy_above_hull_meV_per_atom": 37, "magnetic_order": "none"}, "notes_on_the_results": {"notes": ["A separate calculation of its harmonic spectrum, by frozen waves, found no imaginary mode at its own wavevectors.", "The remaining notes are on the crystal's structure and ground state.", "In r²SCAN+rVV10, a gap as narrow as this crystal's is often half the real one, or less."]}, "run_times": {"this_property": ["r²SCAN+rVV10 relaxation in a fixed cell, 5 runs (16 atoms, 98 k-points): from 15 s (4 steps) to 27 s (5 steps) on 16 vCPUs (AMD EPYC), summing to 1.8 min.", "r²SCAN+rVV10 finite-difference Γ-point phonons with their ground state, 4 runs (16 atoms): from 6.1 min (98 k-points) to 20 min (7×7×7 k-mesh) on 16 vCPUs (AMD EPYC), summing to 60 min.", "Together these used 16 vCPU-hours."]}}